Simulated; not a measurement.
{"formula": "Na5Al3F14", "space_group": "P4/mnc", "property": "surface energy and band edges", "of": {"face": "(1 0 0)", "termination": "half a plane of F, with 2 Na at 0.22 Å beneath it as cut"}, "method": {"name": "r²SCAN on a slab, with HSE06 for the band edges that are marked so", "program": "dft", "known_error": "In our tests on ten faces, ionisation energies were on average 0.4 eV off in HSE06 and 0.8 in r²SCAN, and up to 1.1 and 1.7 too low (MgO), and seven faces' affinities 0.3 and 0.4 eV off on average, and up to 0.9 and 1.2; the surface energy is untested."}, "notes": ["The band edges are the crystal's own, and leave out the face's states in the gap.", "The cut leaves half of one plane on each side, and a face that ends in a whole plane can have very different values.", "The cut breaks 22.2 Na–F (2.24 to 2.60 Å) and 2.8 Al–F (1.80 Å) bonds per nm², for the two new faces together.", "The slab is bare and stoichiometric. A learned potential (PET-OMat) chose its cut and starting positions, from which r²SCAN relaxed it, with its middle held. A reconstruction may have been missed.", "The remaining notes are on the crystal's structure and ground state.", "The gap of a halide in r²SCAN is typically 25 to 35% too narrow, by our tests."], "caution": "Some of these results are doubtful; see the notes after them.", "values": {"surface_energy_J_per_m2": 0.69, "ionisation_energy_eV": 7.79, "electron_affinity_eV": -0.02, "ionisation_energy_hse06_eV": 8.92, "electron_affinity_hse06_eV": -0.26, "filled_surface_states_above_valence_top_eV": 0.47, "tensile_surface_stress_averaged_over_directions_N_per_m": -0.2, "outer_atoms_move_out_from_slab_middle_A": {"F": 0.04}}, "structure": {"cell": {"a": 6.952, "c": 10.375}, "sites": [["Na", "2a", 0, 0, 0], ["Na", "8g", 0.2199, 0.7199, 0.25], ["Al", "2b", 0, 0, 0.5], ["Al", "4c", 0, 0.5, 0], ["F", "4e", 0, 0, 0.3272], ["F", "8h", 0.2522, 0.5735, 0], ["F", "16i", 0.0413, 0.3197, 0.1207]], "relaxed_in": "r²SCAN", "starting_structure": "a measured one from the Crystallography Open Database", "slab": {"atoms": 132, "thickness_A": 20.9, "surface_cell": {"a": 6.95, "b": 10.37, "gamma": 90.0}}}, "ground_state": {"method": "r²SCAN", "program": "dft", "energy_above_hull_meV_per_atom": 0, "magnetic_order": "none"}, "notes_on_the_results": {"notes": ["The slab's lowest empty level lies 0.5 eV below the crystal's conduction band. It isn't counted as a state of the face, since it is bound by under 0.7 eV, if at all, and so probably spreads into the vacuum.", "The gap is wider than any in our tests, so the band edges may be off by more than in those.", "Another cut of this face gives 0.69 J/m²."]}, "run_times": {"this_property": ["The learned potential PET-OMat, first guess at the structure, which DFT may not use (44 atoms): 15 s on 4 vCPUs (AMD EPYC).", "The learned potential PET-OMat, screening and relaxations of candidate slabs, 4 runs: from 6.1 min (at most 128 atoms, 1 face) to 20 min (at most 200 atoms, 9 faces) on 16 vCPUs (AMD EPYC), summing to 39 min.", "r²SCAN single point, 11 runs (cell with vacuum): from 15 s (88 atoms, 2 k-points) to 80 s (132 atoms, 6 k-points) on 16 vCPUs (Intel Xeon), summing to 8.2 min.", "r²SCAN single point, 5 runs (44 atoms): from 18 s (3×3×3 k-mesh) to 38 s (9 k-points, cell with vacuum) on 4 vCPUs (Intel Xeon), summing to 2.4 min.", "r²SCAN relaxation in a fixed cell, 8 runs (cell with vacuum): from 31 s (44 atoms, 9 k-points, 5 steps) to 1.9 min (132 atoms, 6 k-points, 6 steps) on 16 vCPUs (Intel Xeon), summing to 9.0 min.", "r²SCAN single point with band energies, 4 runs (cell with vacuum): from 51 s (88 atoms, 9 k-points, bands at 16 k-points) to 2.5 min (132 atoms, 6 k-points, bands at 14 k-points) on 16 vCPUs (Intel Xeon), summing to 6.7 min.", "r²SCAN single point with band energies (44 atoms, 18 k-points, bands at 1 k-point): 19 s on 4 vCPUs (Intel Xeon).", "HSE06 single point with band energies (44 atoms, 18 k-points, bands at 1 k-point): 39 s on 16 vCPUs (Intel Xeon).", "HSE06 single point, 4 runs (cell with vacuum): from 47 s (44 atoms, 4 k-points) to 2.7 min (88 atoms, 4 k-points) on 16 vCPUs (Intel Xeon), summing to 6.6 min.", "Together these used 19 vCPU-hours.", "These runs were for 4 cuts of its faces together."]}}